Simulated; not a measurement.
{"formula": "Ra2CeO4", "space_group": "Pbam", "property": "refractive index and optical absorption", "method": {"name": "r²SCAN by independent particles, moved to HSE06's gap, without excitons, local fields, phonons or spin–orbit coupling", "program": "dft", "known_error": "In our tests on 54 crystals with direct gaps over 1.2 eV, it missed the refractive index measured below the gap by 3% on average, while Abbe numbers were about a quarter too high, and absorption near the edge was often only half the measured."}, "notes": ["r²SCAN misplaces the f levels of Ce, so the transitions from or to them are unreliable.", "The onsets share the error of HSE06's gap. In our three tests on gaps that end in an empty f level, HSE06 without spin–orbit coupling lay 0 to 1.1 eV above the measured optical gap.", "Coordinates of k are in the reciprocal axes of the conventional cell.", "The remaining notes are on the crystal's structure and ground state.", "Nearly all the compounds of Ra from which the hull is built are copies of like elements' compounds, so a missing competing phase is likelier than usual.", "The gap in r²SCAN is typically 20 to 30% too narrow, by our tests.", "With spin–orbit coupling a gap in r²SCAN is usually too narrow, so it needn't be nearer the real one than the gap without."], "caution": "Some of these results are doubtful; see the notes after them.", "values": {"refractive_index_at_long_wavelengths": 1.99, "electronic_permittivity": 3.98, "refractive_index_at_589_nm": 2.04, "refractive_index_at_589_nm_by_polarisation": {"along a": 2.01, "along b": 2.05, "along c": 2.08}, "birefringence_at_long_wavelengths": 0.057, "birefringence_at_589_nm": 0.067, "abbe_number": 27, "onset_of_direct_absorption_at_1_per_μm_eV": 4.17, "onset_above_band_gap_eV": 0.24, "onset_of_direct_absorption_at_10_per_μm_eV": 4.52, "direct_absorption_at_589_nm_per_μm": 0, "efficiency_of_an_ideal_solar_cell_0.5_μm_thick_by_direct_absorption_percent": 0.0}, "structure": {"cell": {"a": 6.659, "b": 11.092, "c": 3.739}, "sites": [["Ra", "4g", 0.0599, 0.3227, 0], ["Ce", "2b", 0, 0, 0.5], ["O", "4g", 0.2038, 0.046, 0], ["O", "4h", 0.1327, 0.8195, 0.5]], "relaxed_in": "r²SCAN", "starting_structure": "a guess, made by putting other elements into another crystal's structure, with its cell estimated from like compounds, by learned potentials and a fit to DFT's volumes"}, "ground_state": {"method": "r²SCAN", "program": "dft", "energy_above_hull_meV_per_atom": 23, "magnetic_order": "none"}, "notes_on_the_results": {"notes": ["Every transition is moved up by 1.52 eV, which makes the least direct gap 4.08 eV, as in HSE06. The band gap in HSE06 is 3.93 eV, and without phonons nothing is absorbed between the two.", "The transition across r²SCAN's least direct gap, at a point near k = (0.14, 0.05, 0.38), is forbidden or nearly so: its Kane energy 2|p|²/m is under 0.01 eV. No transition at that point up to 3.0 eV higher has a mean Kane energy of 1 eV.", "The polarisations' onsets lie close together: their spread, from where one reaches 1 per μm to where all do, is 0.05 eV.", "Up to 11 eV, the mean ε₂, smoothed by 0.1 eV, has peaks of 3.1 at 6.9 eV and 5.0 at 9.7 eV.", "Spin–orbit coupling, which is left out, narrows the least direct gap by 0.26 eV, and may move the onsets by as much."]}, "run_times": {"this_property": ["HSE06 single point with band energies (14 atoms, 32 k-points, bands at 6 k-points): 7.0 min on 32 vCPUs (AMD EPYC).", "r²SCAN single point with independent-particle optics, 2 runs (14 atoms, 60 k-points): 21 s (1 k-point for the optics, 70 empty bands) and 5.6 min (98 empty bands, k·p interpolation between the k-points) on 4 vCPUs (AMD EPYC).", "Together these used 4.1 vCPU-hours."]}}